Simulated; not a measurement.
{"formula": "RbKCdPb", "space_group": "Ama2", "property": "refractive index and optical absorption", "method": {"name": "r²SCAN with spin–orbit coupling, by independent particles, with the shift that would give HSE06's gap without the coupling, and without excitons, local fields or phonons", "program": "dft", "known_error": "In our tests it missed 15 measured gaps of compounds of Tl, Pb or Bi by 0.4 eV on average, mostly too low, and eight refractive indices were 4% too high."}, "notes": ["Each transition is smeared by 0.1 eV, which limits how well an onset is placed.", "The remaining notes are on the crystal's structure and ground state.", "Without spin–orbit coupling, the gap in r²SCAN of a compound of Pb, Bi or Po can be far wider than the real one, as it is in PbTe and Bi₂Te₃."], "caution": "Some of these results are doubtful; see the notes after them.", "values": {"refractive_index_at_long_wavelengths": 3.65, "electronic_permittivity": 13.3, "refractive_index_at_589_nm": 3.12, "refractive_index_at_589_nm_by_polarisation": {"along a": 3.39, "along b": 3.62, "along c": 2.23}, "birefringence_at_long_wavelengths": 0.845, "birefringence_at_589_nm": 1.389, "abbe_number": null, "onset_of_direct_absorption_at_1_per_μm_eV": 0.66, "onset_above_band_gap_eV": 0.26, "onset_of_direct_absorption_at_10_per_μm_eV": 1.21, "direct_absorption_at_589_nm_per_μm": 69, "efficiency_of_an_ideal_solar_cell_0.5_μm_thick_by_direct_absorption_percent": 8.5}, "structure": {"cell": {"a": 6.658, "b": 8.728, "c": 11.29}, "sites": [["Rb", "4b", 0.25, 0.1485, 0], ["K", "4b", 0.25, 0.1447, 0.3443], ["Cd", "4a", 0, 0, 0.6769], ["Pb", "4b", 0.25, 0.2654, 0.6691]], "relaxed_in": "r²SCAN", "starting_structure": "a calculated one, made by putting other elements into a structure from the Materials Project or the Crystallography Open Database and relaxing it with the learned potential PET-OMat"}, "ground_state": {"method": "r²SCAN", "program": "dft", "energy_above_hull_meV_per_atom": 3, "magnetic_order": "none"}, "notes_on_the_results": {"notes": ["Every transition is moved up by 0.11 eV, which without the coupling would make the least direct gap 0.60 eV, as in HSE06. The coupling widens r²SCAN's least direct gap by 0.06 eV, to 0.55 eV, which the shift makes 0.66 eV. It widens r²SCAN's band gap by 0.05 eV, and the same change turns the 0.35 eV in HSE06 into 0.40 eV.", "Some polarisation reaches 1 per μm at 0.66 eV, and at 0.80 eV all of them do, a spread of 0.15 eV. By axis, it is first reached at 0.68 eV along a, 0.80 eV along b and 0.66 eV along c.", "Up to 8 eV, the mean ε₂, smoothed by 0.1 eV, has a peak of 22 at 1.9 eV.", "Light of 589 nm lies above the direct gap, so the index there is the real part of a complex one, which we haven't tested and which can change fast with the wavelength. The mean index doesn't rise from 656 nm to 486, where it is 4.07 and 2.07, so it has no Abbe number.", "Sunlight (AM1.5G) offers 67.0 mA/cm² above the band gap of 0.40 eV, of which a film 500 nm thick on a mirror, with no reflection at its front, absorbs 60.4 by direct transitions. With only the radiative loss of a perfect absorber with that gap, a film's efficiency would be 8.5%.", "Without the coupling, by the same functional and shift, absorption would reach 1 per μm at 0.62 eV, which is 0.27 eV above its band gap of 0.35 eV; the spread between polarisations would be 0.26 eV; at 589 nm the absorption would be 79 per μm and the index 3.23; a film's efficiency would be 6.3%.", "The coupling could be strong enough here to have inverted the bands, which this crystal's symmetry wouldn't show. If it has, this isn't an ordinary insulator's spectrum.", "The onsets share the error of HSE06's gap. In our tests on 27 semiconductors to which it gave under 1 eV, HSE06 missed the measured gap by 0.2 eV on average."]}, "run_times": {"this_property": ["r²SCAN single point, 2 runs (8 atoms): 17 s (36 k-points) and 23 s (144 k-points) on 4 vCPUs (Intel Xeon).", "HSE06 single point with band energies, 2 runs (8 atoms, 54 k-points): 33 s (bands at 4 k-points) and 55 s (bands at 9 k-points) on 16 vCPUs (Intel Xeon).", "r²SCAN+SOC single point with band energies (8 atoms, 48 k-points, with a search for the band edges over many further k-points): 32 s on 16 vCPUs (Intel Xeon).", "r²SCAN+SOC ground state and band symmetries (8 atoms, 4×4×4 k-mesh): 85 s on 16 vCPUs (Intel Xeon).", "r²SCAN+SOC single point with independent-particle optics (8 atoms, 105 k-points, 2,835-point k-mesh for the optics, 214 bands): 16 min on 16 vCPUs (Intel Xeon).", "r²SCAN single point with independent-particle optics (8 atoms, 105 k-points, 2,835-point k-mesh for the optics, 107 bands): 62 s on 16 vCPUs (AMD EPYC).", "r²SCAN single point with independent-particle optics (8 atoms, 96 k-points, 24-point k-mesh for the optics, 107 bands, k·p interpolation between the k-points): 81 s on 4 vCPUs (Intel Xeon).", "Together these used 5.5 vCPU-hours."]}}